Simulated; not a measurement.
{"formula": "Ba7Ge6", "space_group": "Pnma", "property": "electric field gradients and quadrupole couplings", "method": {"name": "r²SCAN", "program": "dft", "known_error": "In our tests on 74 crystals, 83 quadrupole couplings of various elements lay typically 10% from the measured ones, and within 25% four times in five, though small ones can be far off."}, "notes": ["The gradients are for atoms at rest. Vzz is the tensor's principal value of largest size. A coupling is the size of eQVzz/h, for the isotope's tabulated quadrupole moment Q (Stone, IAEA, INDC(NDS)-0833, 2021). A site's number counts its element's sites in the structure's order."], "caution": "Some of these results are doubtful; see the notes after them.", "values": {"sites": {"Ba1": {"Vzz_1e21_V_per_m2": -7.46, "asymmetry": 0.45, "Vzz_axis": "towards a neighbouring Ge", "isotope": "137Ba", "quadrupole_coupling_size_MHz": 42.6, "highest_NQR_line_MHz": 22.0}, "Ba2": {"Vzz_1e21_V_per_m2": 5.86, "asymmetry": 0.66, "Vzz_axis": "at 76° to its shortest bond (to Ge)", "isotope": "137Ba", "quadrupole_coupling_size_MHz": 33.4, "highest_NQR_line_MHz": 17.9}, "Ba3": {"Vzz_1e21_V_per_m2": 9.94, "asymmetry": 0.55, "Vzz_axis": "towards a neighbouring Ge", "isotope": "137Ba", "quadrupole_coupling_size_MHz": 56.7, "highest_NQR_line_MHz": 29.8}, "Ba4": {"Vzz_1e21_V_per_m2": 9.71, "asymmetry": 0.77, "Vzz_axis": "at 54° to its shortest bond (to Ge)", "isotope": "137Ba", "quadrupole_coupling_size_MHz": 55.4, "highest_NQR_line_MHz": 30.3}, "Ge1": {"Vzz_1e21_V_per_m2": 5.23, "asymmetry": 0.92, "isotope": "73Ge", "quadrupole_coupling_size_MHz": 24.8, "highest_NQR_line_MHz": 3.83}, "Ge2": {"Vzz_1e21_V_per_m2": -5.95, "asymmetry": 0.61, "isotope": "73Ge", "quadrupole_coupling_size_MHz": 28.2, "highest_NQR_line_MHz": 4.55}, "Ge3": {"Vzz_1e21_V_per_m2": 4.72, "asymmetry": 0.78, "isotope": "73Ge", "quadrupole_coupling_size_MHz": 22.4, "highest_NQR_line_MHz": 3.54}, "Ge4": {"Vzz_1e21_V_per_m2": 9.09, "asymmetry": 0.16, "isotope": "73Ge", "quadrupole_coupling_size_MHz": 43.1, "highest_NQR_line_MHz": 7.16}}}, "structure": {"cell": {"a": 8.187, "b": 24.761, "c": 9.043}, "sites": [["Ba", "4c", 0.215, 0.25, 0.0329], ["Ba", "8d", 0.0412, 0.1619, 0.6822], ["Ba", "8d", 0.1142, 0.6411, 0.8134], ["Ba", "8d", 0.1569, 0.5186, 0.1775], ["Ge", "4c", 0.1175, 0.25, 0.388], ["Ge", "4c", 0.3353, 0.25, 0.5828], ["Ge", "8d", 0.0064, 0.55, 0.5339], ["Ge", "8d", 0.216, 0.0951, 0.9759]], "relaxed_in": "r²SCAN", "starting_structure": "a calculated one from the Materials Project"}, "ground_state": {"method": "r²SCAN", "program": "dft", "energy_above_hull_meV_per_atom": 10, "magnetic_order": "none"}, "notes_on_the_results": {"notes": ["At Ge1, Ge2, Ge3 and Ge4, a coarser mesh of k-points may change the gradient by up to a quarter, or by 0.04 × 10²¹ V/m² where it is small.", "Where the asymmetry is near 1, Vzz's sign and axis say little."]}, "run_times": {"this_property": ["r²SCAN single point with electric field gradients, 2 runs (52 atoms): 63 s (32 k-points) and 2.2 min (72 k-points) on 16 vCPUs (AMD EPYC)."]}}